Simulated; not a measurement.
{"title": "Au dissolved in Nb₄N₃", "series": ["Au in conducting nitrides, between the sites", "Au in conducting nitrides, on a metal's site", "Au in conducting nitrides, on a non-metal's site", "Guests in Nb₄N₃, between the sites", "Guests in Nb₄N₃, on the N site", "Guests in Nb₄N₃, on the Nb site"], "method": "Plane-wave PAW DFT in our DFT code, in a neutral periodic cell of the ideal crystal, of fixed size, at 0 K, with no zero-point energy or spin–orbit coupling. The learned potential PET-OMat-S 1.0 proposed starting structures, and gives none of the values. r²SCAN relaxed them with quicker settings: a 2×2×2 k-mesh, a smearing of 0.2 eV, coarser grids, larger cores for a host's late metals, and plane waves that fade out around 390 eV. r²SCAN's energies are single points at those structures, on a 6×6×6 mesh (interpolated from a coarser one) with that cutoff at 510 eV and a search for lower electronic and magnetic states, and are extrapolated from a smearing of 0.1 eV to none. PBEsol, RPBE and optB86b-vdW gave single points on the coarse mesh, with spin only where r²SCAN has moments and with those structures stretched to each one's own lattice, and take r²SCAN's correction for the mesh.", "definitions": "A solution energy is that of putting one guest atom in the crystal, and is positive where that costs energy. The guest comes from face-centred cubic Au. A removed host atom goes to a reservoir at either of two limits. Each is where the host meets that pure element (body-centred cubic Nb; N₂ gas) or, if that comes first, where the other element's vacancies cost nothing. Each method has its own limits, which are named as in r²SCAN. These are outer bounds, which ignore antisites, the host's other compounds and any that the guest would form. A relaxation volume is by how much the defect would swell the crystal at a fixed shape (which the bulk modulus also assumes), from the cell's pressure. The strain energy is roughly what that swelling would take off the solution energy, and hasn't been taken off. A route's highest saddle includes the making of any vacancy, and so is its activation energy in equilibrium, along its easiest direction. Routes and sites that aren't listed aren't compared, and may be lower.", "known_errors": "These solution energies haven't been checked against measurements. Interstitials' barriers in compounds haven't been checked against measurements. In compounds, activation energies were on average 51% off the measured ones, and 9 of 10 were too high. That misses our mark for the values. In tests, a final mesh 1.6 times as dense moved 9 solution energies by 0.03 eV on average (0.9% of their size, and 0.06 eV at most). Cells of twice the size moved 15 solution energies by 0.05 eV on average (1.4% of their size, and 0.19 eV at most). VASP in our DFT code's place moved 9 solution energies by 0.01 eV on average (0.3% of their size, and 0.03 eV at most).", "doubts": ["Some of these results are doubtful; see the notes after them."], "host": {"name": "Nb₄N₃", "structure": "Nb₄N₃ type, which is rock salt with ordered vacancies on a quarter of the nitrogen sites", "space_group": "I4/mmm (139)", "r²SCAN lattice constants, Å": [4.396, 4.396, 8.615], "r²SCAN bulk modulus, GPa": 299, "supercell": "112 sites, at least 12.31 Å from their images", "formation energy, eV per atom": {"r²SCAN": -1.13, "PBEsol": -1.17, "RPBE": -0.84, "optB86b-vdW": -1.16}, "r²SCAN mean Bader charges, e": {"Nb": 1.36, "N": -1.82}, "r²SCAN chemical potentials, in eV from the pure elements'": {"Nb-rich (where N vacancies cost nothing)": {"Nb": -0.1, "N": -2.51}, "N-rich (where Nb vacancies cost nothing)": {"Nb": -1.73, "N": -0.34}}}, "sites": {"on the Nb site": {"solution energy, eV": {"against pure Nb": {"r²SCAN": 3.62, "PBEsol": 3.93, "RPBE": 3.47, "optB86b-vdW": 3.72}, "Nb-rich (where N vacancies cost nothing)": {"r²SCAN": 3.52, "PBEsol": 3.91, "RPBE": 3.39, "optB86b-vdW": 3.7}, "N-rich (where Nb vacancies cost nothing)": {"r²SCAN": 1.89, "PBEsol": 1.87, "RPBE": 2.02, "optB86b-vdW": 1.69}}, "agreement": "r²SCAN, PBEsol, RPBE and optB86b-vdW put its value against pure Nb from 3.47 to 3.93 eV, a spread of 13% of r²SCAN's value.", "in r²SCAN": {"guest's nearest atoms' distances, Å": {"N": [2.49, 2.49, 2.49, 2.49, 3.18], "Nb": [2.66, 2.66, 2.66, 2.66]}, "guest's Bader charge, e": -0.45, "guest's Bader volume, Å³": 18.3, "guest's moment, μB": 0.0, "relaxation volume, Å³": 5.1, "those distances in the perfect crystal, Å": {"N": [2.2, 2.2, 2.2, 2.2, 2.23]}, "guest's distance from the site, Å": 0.9, "largest move of a host atom, Å": 0.19, "strain energy of the fixed cell, eV": 0.02, "atoms around the guest (x y z from it, Å)": "N 0.00 -2.28 1.01; N -2.28 0.00 1.01; N 2.28 0.00 1.01; N 0.00 2.28 1.01; Nb 0.00 2.39 -1.17; Nb 2.39 0.00 -1.17; Nb -2.39 0.00 -1.17; Nb 0.00 -2.39 -1.17; N 0.00 0.00 3.18; Nb 2.18 -2.18 1.05; Nb -2.18 -2.18 1.05; Nb -2.18 2.18 1.05; Nb 2.18 2.18 1.05; Nb 0.00 0.00 -3.32; N -2.20 2.20 -1.19; N -2.20 -2.20 -1.19; N 2.20 2.20 -1.19; N 2.20 -2.20 -1.19", "each Wyckoff site's energy over the lowest, with the quicker settings, eV": [["4c", 1.0], ["4e", 0.0]]}}, "on the N site": {"solution energy, eV": {"against pure N": {"r²SCAN": 7.94, "PBEsol": 8.13, "RPBE": 7.14, "optB86b-vdW": 7.92}, "Nb-rich (where N vacancies cost nothing)": {"r²SCAN": 5.43, "PBEsol": 5.41, "RPBE": 5.29, "optB86b-vdW": 5.24}, "N-rich (where Nb vacancies cost nothing)": {"r²SCAN": 7.6, "PBEsol": 8.13, "RPBE": 7.11, "optB86b-vdW": 7.92}}, "agreement": "r²SCAN, PBEsol, RPBE and optB86b-vdW put its value against pure N from 7.14 to 8.13 eV, a spread of 12% of r²SCAN's value.", "in r²SCAN": {"guest's nearest atoms' distances, Å": {"Nb": [2.48, 2.48, 2.48, 2.49, 2.52, 2.52], "N": [3.1, 3.1, 3.1, 3.1, 3.1, 3.1, 3.1, 3.1]}, "guest's Bader charge, e": -1.33, "guest's Bader volume, Å³": 19.0, "guest's moment, μB": 0.0, "relaxation volume, Å³": 18.0, "those distances in the perfect crystal, Å": {"Nb": [2.2, 2.2, 2.2, 2.2, 2.23, 2.23]}, "guest's distance from the site, Å": 0.0, "largest move of a host atom, Å": 0.29, "strain energy of the fixed cell, eV": 0.23, "atoms around the guest (x y z from it, Å)": "Nb 0.00 2.48 0.00; Nb -2.48 0.00 0.00; Nb 2.48 0.00 0.00; Nb 0.00 -2.49 0.00; Nb 0.00 0.00 -2.52; Nb 0.00 0.00 2.52; N 0.00 2.20 2.18; N -2.21 0.00 2.18; N 2.21 0.00 2.18; N 0.00 2.21 -2.18; N 0.00 -2.21 2.18; N -2.21 0.00 -2.18; N 2.21 0.00 -2.18; N 0.00 -2.21 -2.18", "each Wyckoff site's energy over the lowest, with the quicker settings, eV": [["2a", 0.0], ["4d", 0.5]]}}, "added, as an interstitial": {"solution energy, eV": {"r²SCAN": 5.25, "PBEsol": 5.06, "RPBE": 5.08, "optB86b-vdW": 4.96}, "agreement": "r²SCAN, PBEsol, RPBE and optB86b-vdW put it from 4.96 to 5.25 eV, a spread of 6% of r²SCAN's value.", "in r²SCAN": {"form": "The guest lies off the sites, 2.08 Å from the nearest.", "guest's nearest atoms' distances, Å": {"Nb": [2.45, 2.45, 2.5, 2.51, 2.51, 2.51], "N": [3.09, 3.09, 3.09, 3.09, 3.09, 3.09, 3.09, 3.09, 3.12, 3.12, 3.12, 3.12]}, "guest's Bader charge, e": -1.1, "guest's Bader volume, Å³": 18.1, "guest's moment, μB": 0.0, "relaxation volume, Å³": 18.3, "atoms around the guest (x y z from it, Å)": "Nb -0.01 0.01 2.45; Nb -0.01 -0.01 -2.45; Nb 2.50 0.00 0.00; Nb 0.00 2.51 0.00; Nb 0.00 -2.51 0.00; Nb -2.51 0.00 0.00; N 2.21 0.00 2.16; N 2.21 0.00 -2.16; N 0.00 2.21 2.15; N 0.00 2.21 -2.16; N 0.00 -2.21 -2.15; N 0.00 -2.21 2.16; N -2.21 0.00 2.16; N -2.21 0.00 -2.16; N 2.20 2.21 0.00; N 2.20 -2.21 0.00; N -2.21 2.21 0.00; N -2.21 -2.21 0.00", "strain energy of the fixed cell, eV": 0.24}}}, "compared": {"Nb-rich (where N vacancies cost nothing)": {"lowest of these sites": {"r²SCAN": "Nb site", "PBEsol": "Nb site", "RPBE": "Nb site", "optB86b-vdW": "Nb site"}, "each route's highest saddle over the guest on its lowest site, eV": {"as an interstitial": {"r²SCAN": 5.15, "PBEsol": 4.83, "RPBE": 4.98, "optB86b-vdW": 4.81}, "by Nb vacancies": {"r²SCAN": 4.86, "PBEsol": 5.27, "RPBE": 4.32, "optB86b-vdW": 5.1}}, "lowest of these routes": {"r²SCAN": "by Nb vacancies", "PBEsol": "as an interstitial", "RPBE": "by Nb vacancies", "optB86b-vdW": "as an interstitial"}}, "N-rich (where Nb vacancies cost nothing)": {"lowest of these sites": {"r²SCAN": "Nb site", "PBEsol": "Nb site", "RPBE": "Nb site", "optB86b-vdW": "Nb site"}, "each route's highest saddle over the guest on its lowest site, or in a pair with a vacancy where that lies lower, eV": {"as an interstitial": {"r²SCAN": 7.72, "PBEsol": 7.37, "RPBE": 7.13, "optB86b-vdW": 7.51}, "by Nb vacancies": {"r²SCAN": 4.17, "PBEsol": 3.75, "RPBE": 3.73, "optB86b-vdW": 3.78}}, "such a pair's depth under the lowest site, with its vacancy paid for and with no clusters, eV": {"on Nb sites": {"r²SCAN": 0.94, "RPBE": 0.78}}, "lowest of these routes": {"r²SCAN": "by Nb vacancies", "PBEsol": "by Nb vacancies", "RPBE": "by Nb vacancies", "optB86b-vdW": "by Nb vacancies"}}}, "notes_on_the_results": {"doubts": ["The route by Nb vacancies has doubts, which its own record lists."]}, "run_times": ["r²SCAN relaxation of the perfect supercell, in our DFT code (112 atoms): 61 s on 16 vCPUs (AMD EPYC).", "r²SCAN single points at the full cutoff, on the fine mesh with a search for lower electronic states, and on the coarse mesh, in our DFT code (112 atoms): 877 s on 16 vCPUs (AMD EPYC).", "single points in PBEsol, RPBE, optB86b-vdW, in our DFT code (112 atoms): 143 s on 8 vCPUs (AMD EPYC).", "relaxations of a reference crystal or molecule in each functional, in our DFT code, 8 runs (1 to 7 atoms): 7 to 106 s each on 8 vCPUs (AMD EPYC, Intel Xeon).", "a search for single sites' forms with the learned potential PET-OMat-S 1.0, which only proposes structures, 2 runs (112 atoms): 141 to 195 s each on 4 vCPUs (AMD EPYC).", "r²SCAN relaxations of one site, in our DFT code, 2 runs (112 atoms): 162 to 281 s each on 8 vCPUs (AMD EPYC 9755, Intel Xeon 6975P-C).", "r²SCAN single points at the full cutoff, on the fine mesh with a search for lower electronic states, and on the coarse mesh, in our DFT code, 8 runs (112 to 113 atoms): 40 to 49 s each on one H100.", "single points in PBEsol, RPBE, optB86b-vdW, in our DFT code, 3 runs (112 to 113 atoms): 10 to 36 s each on one H100.", "a search for forms and paths with the learned potential PET-OMat-S 1.0, which only proposes structures, 2 runs (113 atoms): 1,083 to 2,252 s each on 8 vCPUs (AMD EPYC, Intel Xeon).", "a stretch of the search for the lowest path, which is many r²SCAN relaxations and elastic bands, in our DFT code, 3 runs (113 atoms): 264 to 296 s each on one H100.", "a search for forms and paths with the learned potential PET-MAD-S 1.6, which only proposes structures (113 atoms): 4,254 s on 8 vCPUs (AMD EPYC)."]}